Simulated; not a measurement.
{"formula": "Cs2K(CO3)2", "space_group": "C2/m", "property": "orbital make-up of the electronic states", "method": {"name": "r²SCAN, with Löwdin's projections of the states", "program": "our DFT code", "known_error": "In our tests on 61 crystals, our DFT code and VASP agreed within 0.05 eV on a centre and 1 point on a share nine times in ten, but another choice of orbitals often changes a share by 10 to 60% of itself, and typically moves a centre by 0.1 eV, or by 0.3 for an early metal's d and 0.7 for a metal's p."}, "notes": ["Our DFT code projects the states on free atoms' orbitals, made orthogonal by Löwdin's method, and our own script averages over energy, so counts and shares are approximate.", "A shell's centre is the mean energy of the middle 80% of its filled states, over all its element's atoms, and its marks are the means around their 10% and 90% points. Its count includes its share of the bonds, so a formally empty shell has one too.", "What a shell has below the lowest energy that is counted, as in the 2s bands of N, O and F, is left out, so its count can be short.", "Energies are from the Fermi level, and states are counted down to −12 eV, or −17 for Cs 5p and K 3p. A shell may have gaps between its marks, so its centre is a mean and needn't be a level. Weight in a distant band can pull a mark far out, and the centre too.", "Densities of states are of both spins, and are converged to about 5%, except beside narrow peaks and in dips. Those at the Fermi level are averaged over about 0.1 eV, so beside a steep edge they take in its tail.", "The empty d shells of Cs and K aren't projected on, though those of Ca, Sr and Ba are. So the other atoms' figures take in part of that weight, and can read up to about a fifth higher than they would beside one of those three.", "The rest of the states lies in shells that aren't named, such as most elements' outer s, or in no orbital, as between the atoms. Most metals' empty p shells aren't projected on, so their neighbours' counts and shares take in part of that weight.", "These states are calculated without spin–orbit coupling, which would split Cs 5p.", "The remaining notes are on the crystal's structure and ground state.", "r²SCAN can give a metal moments that are too large, or that the real one lacks, and can choose the wrong order."], "caution": "The crystal's structure or ground state is in some doubt; see the notes after the results.", "structure": {"cell": {"a": 10.703, "b": 6.035, "c": 7.19, "beta": 120.7}, "sites": [["Cs", "4i", 0.2155, 0, 0.6711], ["K", "2a", 0, 0, 0], ["C", "4i", 0.4229, 0, 0.2385], ["O", "4i", 0.2938, 0, 0.2062], ["O", "8j", 0.0129, 0.3162, 0.7476]], "relaxed_in": "r²SCAN", "starting_structure": "a calculated one from the Alexandria database"}, "values": {"filled_shells": {"Cs 5p": {"electrons_per_atom": 5.9, "centre_eV": -7.04, "lower_mark_eV": -7.6, "upper_mark_eV": -6.1}, "K 3p": {"electrons_per_atom": 6.0, "centre_eV": -12.09, "lower_mark_eV": -12.2, "upper_mark_eV": -12.0}, "C 2p": {"electrons_per_atom": 1.4, "centre_eV": -5.87, "lower_mark_eV": -6.7, "upper_mark_eV": -5.4}, "O 2p": {"electrons_per_atom": 4.8, "centre_eV": -3.14, "lower_mark_eV": -6.9, "upper_mark_eV": -1.0}}, "states_at_the_fermi_level_per_eV_per_atom": 0.8, "mean_states_per_eV_per_atom_in_ranges_from_the_fermi_level": {"−1.5 to 0 eV": 0.35, "−0.3 to 0 eV": 0.31, "0 to 0.3 eV": 0.3, "0 to 1.5 eV": 0.06}, "shares_at_the_fermi_level_percent": {"O 2p": 98, "the rest": 2}, "states_at_the_fermi_level_per_eV_per_atom_of_its_element": {"C 2p": 0.0, "O 2p": 1.44}}, "ground_state": {"method": "r²SCAN", "program": "our DFT code", "energy_above_hull_meV_per_atom": 17, "magnetic_order": "ferromagnetic", "kind_of_order_is_decided_in_this_method": false}, "notes_on_the_results": {"notes": ["Within 1.5 eV of the Fermi level the density of states, per eV and atom and averaged over about 0.1 eV, is highest (1.73) at the lower end of that range. Within 1.5 eV of the Fermi level it is lowest (0.000) at the upper end of that range.", "The remaining notes are on the crystal's structure and ground state.", "The magnetic order is undecided, since a rougher run with opposed spins, which are slight within the atomic spheres, ended near or below parallel spins and wasn't followed up.", "The ground state's Fermi level lies less than 0.1 eV above a gap of about 0.6 eV, with 1 electron between them for every 11 atoms, and about 0.1 eV below a gap of about 5.0 eV, with 1 hole between them for every 11 atoms. The crystal's carriers and moments are those of holes in its anions' p bands. A functional without exact exchange spreads such holes too far, and so can a hybrid on the same symmetric structure. A real crystal would probably trap them, on single anions or in bonds between two, and not be a magnetic metal."]}, "run_times": {"this_property": ["Our DFT code, r²SCAN single point with density of states (11 atoms, 7×7×7 k-mesh, 13×13×13 k-mesh for the density of states, spin-polarised): 68 s on 16 vCPUs (Intel Xeon)."]}}